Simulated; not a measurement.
{"formula": "Hf7ZrO16", "space_group": "I-4m2", "property": "barrier to an ion's migration", "of": {"ion": "O", "charge": -2, "mechanism": "vacancy", "path": "the easiest"}, "method": {"name": "r²SCAN in a supercell, on paths from nudged elastic bands in the learned potential PET-MAD", "program": "The DFT code, with UPET 0.3.1 and ASE 3.30 for the paths", "known_error": "For doubly charged ions in crystals without moments we have compared only four barriers with measurements, which plain r²SCAN missed by 0.1 to 0.3 eV, three of them too low."}, "notes": ["The barrier is the least energy, above the lowest form of one isolated vacancy, at which the hops that were found join into an endless path. The energy to make the vacancy, its binding to other defects, and zero-point motion are left out.", "The supercell has 96 atoms and repeats every 10.1 Å, with the crystal's lattice held. The vacancy is made by removing O²⁻, against a uniform background charge, so no polaron goes with it.", "The potential's own values come from structures that the learned potential PET-MAD relaxed and DFT didn't. The potential was trained on r²SCAN, and has no notion of charge.", "An element's sites are numbered in the order in which the structure lists them.", "Fixed settings of the search for hops, unless a run says otherwise: BFGS relaxes the defect's forms to 0.015 eV/Å or for 150 steps, whichever comes first. A band starts with 5 to 9 images between its ends, and has springs of 1 eV/Å² and the improved tangent. FIRE moves it to 0.3 eV/Å or for 25 steps, and then, with its top image climbing and looser limits for the others, to 0.04 eV/Å or for 80 steps. A band that passes a resting place is split there. A top image that hasn't settled is then moved on its own, by BFGS. A hop is given up if its ends relax to other places, if over 0.12 eV/Å is left on its top image, or if an atom jumps over 2.2 Å between images. In a larger cell BFGS relaxes each form and saddle to 0.01 eV/Å or for 110 steps, with a saddle kept from moving along its band. Any band still running 120 minutes into the search is stopped, and so is any relaxation at 180 minutes.", "Fixed settings of DFT's correction of a hop: it takes up to 10 quasi-Newton steps, which start from the potential's force constants and move no atom over 0.2 Å. They end once the next is predicted to change the energy by under 0.02 eV, or 0.06 after the last that is allowed, and that change is added. A saddle whose first forces reach 0.15 eV/Å (rms) is also tested by a step off it, if any step is left.", "The values leave out spin–orbit coupling.", "The remaining notes are on the crystal's structure and ground state.", "The gap in r²SCAN is typically 20 to 30% too narrow, by our tests."], "caution": "Some of these results are doubtful; see the notes after them.", "structure": {"cell": {"a": 7.16, "c": 10.412}, "sites": [["Hf", "2a", 0, 0, 0], ["Hf", "4f", 0, 0.5, 0.0005], ["Hf", "8h", 0.2501, 0.7501, 0.25], ["Zr", "2b", 0, 0, 0.5], ["O", "8i", 0.2484, 0, 0.152], ["O", "8i", 0.2504, 0, 0.9021], ["O", "8i", 0.2503, 0, 0.6521], ["O", "8i", 0.2515, 0, 0.4013]], "relaxed_in": "r²SCAN", "starting_structure": "an ordered model of a disordered alloy, made by putting other elements into a structure from the Materials Project or the Crystallography Open Database and relaxing it with the learned potential PET-OMat"}, "values": {"barrier_eV": 0.35, "path_crosses_the_crystal": "along a, or along a like direction in a separate row", "hops_calculated_in_DFT": [{"between": "O1 and O4", "length_Å": 2.59, "saddle_above_the_lowest_form_eV": 0.34}, {"between": "O1 and O2", "length_Å": 2.59, "saddle_above_the_lowest_form_eV": 0.35}, {"between": "O2 and O3", "length_Å": 2.59, "saddle_above_the_lowest_form_eV": 0.36}, {"between": "O4 and O3", "length_Å": 2.6, "saddle_above_the_lowest_form_eV": 0.41}, {"between": "O1 and O4", "length_Å": 2.6, "direction": "along c", "saddle_above_the_lowest_form_eV": 0.57}, {"between": "O1 and O2", "length_Å": 2.6, "direction": "along c", "saddle_above_the_lowest_form_eV": 0.59}, {"between": "O4 and O3", "length_Å": 2.61, "direction": "along c", "saddle_above_the_lowest_form_eV": 0.65}, {"between": "O2 and O3", "length_Å": 2.6, "direction": "along c", "saddle_above_the_lowest_form_eV": 0.68}], "energy_above_the_lowest_form_eV": {"O1": 0.0, "O2": 0.08, "O4": 0.13, "O3": 0.14}, "neighbours_of_the_moving_ion": {"at_the_limiting_saddle": "2 Hf at 1.99 Å and 8 O at 2.70 to 3.05 Å", "nearest_other_atom_there": "Hf at 3.17 Å", "nearest_Hf_there_had_they_not_moved": "1.82 Å", "nearest_Hf_when_it_is_on_its_lattice_site": "4 at 2.05 to 2.39 Å"}, "by_the_learned_potential_alone": {"barrier_without_size_correction_eV": 0.39, "energies_along_the_limiting_hop_without_size_correction_eV": [0.0, 0.13, 0.29, 0.39, 0.24, 0.17, 0.1], "limiting_hop_bows_by_Å": 0.0}}, "ground_state": {"method": "r²SCAN", "program": "dft", "energy_above_hull_meV_per_atom": 45, "magnetic_order": "none"}, "notes_on_the_results": {"notes": ["As the potential relaxes it in this supercell, without DFT, the vacancy is lowest at O1. It is 0.06 eV higher at O2, 0.14 eV higher at O4 and 0.15 eV higher at O3.", "The barrier isn't corrected for the strain between the defect and its periodic copies, which is often worth 0.1 eV. The potential's correction, from a cell of 192 atoms (14.3 Å), wasn't applied, since not every form and saddle could be followed into that cell. By a sum over point charges, the charge's interaction with its copies makes the barrier too high by about 0.4 eV divided by the static permittivity, which wasn't calculated.", "On the potential's vacancy and saddle, r²SCAN found forces of 0.08 eV/Å (rms). Relaxing them in r²SCAN moved atoms by up to 0.08 Å. That took 1 step for the vacancy and 1 step for the saddle.", "By the potential alone, on structures that it relaxed and with its size corrections, joining hops into one network in the ab plane takes no more than its own easiest path.", "Joining hops into one network in all three directions takes 0.59 eV, by a calculation that rests partly on structures which only the potential relaxed.", "In the supercell the potential has 0.39 eV for the saddle that limits its own easiest path, and on the same structures, with no atom moved, a second potential, PET-OMat, has 0.23 eV.", "The search follows a limited number of forms and hops, and can miss a lower path. Of 24 candidate hops, 9 were followed to a saddle."]}, "run_times": {"this_property": ["The learned potential PET-MAD, relaxations and nudged elastic bands for a vacancy's hops (95 atoms, at least 9 paths, minima and saddles relaxed again with 191 atoms): 40 min on 16 vCPUs (AMD EPYC).", "The learned potential PET-MAD, finite-difference Hessian to precondition DFT's steps, 12 runs (95 atoms): 2.1 to 2.9 min each on 4 vCPUs (AMD EPYC), summing to 30 min.", "r²SCAN single point, 24 runs (95 atoms, 1 k-point, charged cell): 36 to 53 s each on 4 vCPUs (AMD EPYC), summing to 18 min.", "Together these used 14 vCPU-hours."]}}